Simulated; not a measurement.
{"formula": "Cs2CoSe2", "space_group": "Ibam", "property": "magnetic ground state among collinear orders", "method": {"name": "r²SCAN+rVV10", "program": "dft", "known_error": "On insulators without a U in our tests, it told rightly whether a magnet has a net moment or is an antiferromagnet in 124 of 135, missed measured ordered moments by 0.4 μB on average, and gave an order to 9 of 22 that really have none. Its competing phases and elements may have used one too. Put on one zero, their energies agreed within 0.13 meV per atom in nine of ten, but about one magnetic run in fifty ended in another state."}, "notes": ["The moments are spins alone, and a site's is that within a sphere whose radius is about 0.4 of its atom's shortest bond.", "Without a U, the gap in r²SCAN+rVV10 of a compound with moments on an open d shell can be several times too narrow."], "caution": "Some of these results are doubtful; see the notes after them.", "structure": {"cell": {"a": 7.385, "b": 14.222, "c": 6.523}, "sites": [["Cs", "8j", 0.1642, 0.3513, 0], ["Co", "4a", 0, 0, 0.25], ["Se", "8j", 0.1698, 0.0936, 0]], "relaxed_in": "r²SCAN+rVV10", "starting_structure": "a calculated one from the Materials Project"}, "values": {"magnetic_order": "antiferromagnetic", "kind_of_order_is_decided_in_this_method": true, "net_moment_μB_per_formula_unit": 0.0, "site_moments_μB": {"Co": [2.31, -2.31]}, "list_of_orders": [{"order": "the ground state's order (spins opposed in all of the Co–Co pairs at 3.28 Å, none at 7.39 Å and none at 8.03 Å)", "energy_meV_per_magnetic_atom": -93}, {"order": "spins opposed in all of the Co–Co pairs at 3.28 Å, all at 7.39 Å and half at 8.03 Å", "energy_meV_per_magnetic_atom": -93}, {"order": "spins opposed in all of the Co–Co pairs at 3.28 Å, none at 7.39 Å and all at 8.03 Å", "energy_meV_per_magnetic_atom": -93}, {"order": "spins opposed in half of the Co–Co pairs at 3.28 Å, none at 7.39 Å and half at 8.03 Å", "energy_meV_per_magnetic_atom": -50}, {"order": "parallel spins", "energy_meV_per_magnetic_atom": 0}]}, "ground_state": {"method": "r²SCAN+rVV10", "program": "dft", "energy_above_hull_meV_per_atom": 0}, "notes_on_the_results": {"notes": ["By their coarse meshes of k-points, the list's energies can be several meV off.", "Spins are opposed in all of the Co–Co pairs at 3.26 Å. The spins form alternating (001) layers, 3.3 Å apart.", "This is the lowest state found from nine collinear starts. The list's distances and energies, per Co, are from rougher runs with fewer k-points, on the structure relaxed from parallel spins. With the two compared states relaxed and with the full k-points, this state lies 98 meV per Co below parallel spins. The list leaves out further states, from −50 up."]}}